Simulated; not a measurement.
{"series": "Ions by the loss of X from Sn(OH)3X, in the gas", "what_changes": "the ligand X", "about": "These values are gathered from the members' own records, and the series may have further members that aren't given here. A pair of members is compared in the methods that have both. The methods disagree on it if two put it in opposite orders, each by more than any stated margin, and it's otherwise too close to tell if one is within that margin. Signs are counted likewise. A percentage is null where the mean size is within the margin. Agreement between methods doesn't show that they're right.", "quantities": [{"quantity": "the threshold at 0 K of dissociative attachment, with the electron on what is lost, in eV", "methods_and_checks": ["A threshold is the least energy that an electron has to bring for the parts at rest, with no barrier or resonance calculated, and a negative one means that the step gives out energy. Single points in PySCF, in a triple-zeta basis with diffuse functions (quadruple zeta for CCSD(T)), on ωB97X-D3(BJ) structures, with a shared spin–orbit shift and, unless the value is vertical, zero-point energy. A member may never have been made. Each ion has the lowest form that any start reached. Other isomers weren't searched for, and may lie lower. Thresholds of attachment aren't checked against measurements."], "members": [{"member": "e⁻ + SnH(OH)3 → Sn(OH)3 + H⁻ (X = H)", "ωB97M-V": 2.28, "PBE0-D3(BJ)": 2.31, "r²SCAN-D4": 2.18, "B2GP-PLYP-D3(BJ)": 2.45, "CCSD(T)": 2.38}, {"member": "e⁻ + SnMe(OH)3 → Sn(OH)3 + CH3⁻ (X = Me)", "ωB97M-V": 2.89, "PBE0-D3(BJ)": 2.9, "r²SCAN-D4": 2.73, "B2GP-PLYP-D3(BJ)": 2.93, "CCSD(T)": 2.94}, {"member": "e⁻ + SnF(OH)3 → Sn(OH)3 + F⁻ (X = F)", "ωB97M-V": 1.46, "PBE0-D3(BJ)": 1.42, "r²SCAN-D4": 1.42, "B2GP-PLYP-D3(BJ)": 1.41, "CCSD(T)": 1.59}, {"member": "e⁻ + SnCl(OH)3 → Sn(OH)3 + Cl⁻ (X = Cl)", "ωB97M-V": 0.15, "PBE0-D3(BJ)": 0.15, "r²SCAN-D4": 0.07, "B2GP-PLYP-D3(BJ)": 0.17, "CCSD(T)": 0.27}, {"member": "e⁻ + Sn(OH)4 → Sn(OH)3 + OH⁻ (X = OH, hydroxo)", "ωB97M-V": 2.04, "PBE0-D3(BJ)": 2.02, "r²SCAN-D4": 1.95, "B2GP-PLYP-D3(BJ)": 2.0, "CCSD(T)": 2.11}], "agreement": {"margin": 0.05, "all methods": {"on_each_member's_sign": {"agree": 5, "disagree": 0}, "on_each_pair's_order": {"agree": 10, "disagree": 0}}, "PBE0-D3(BJ) against ωB97M-V": {"on_each_member's_sign": {"agree": 5, "disagree": 0}, "on_each_pair's_order": {"agree": 10, "disagree": 0}, "mean_difference": -0.004, "mean_absolute_difference_as_percent_of_the_mean_size": 1.1, "mean_absolute_difference_in_changes_between_members_as_percent_of_their_mean_size": 2.7}, "r²SCAN-D4 against ωB97M-V": {"on_each_member's_sign": {"agree": 5, "disagree": 0}, "on_each_pair's_order": {"agree": 10, "disagree": 0}, "mean_difference": -0.094, "mean_absolute_difference_as_percent_of_the_mean_size": 5.3, "mean_absolute_difference_in_changes_between_members_as_percent_of_their_mean_size": 4.1}, "B2GP-PLYP-D3(BJ) against ωB97M-V": {"on_each_member's_sign": {"agree": 5, "disagree": 0}, "on_each_pair's_order": {"agree": 10, "disagree": 0}, "mean_difference": 0.028, "mean_absolute_difference_as_percent_of_the_mean_size": 3.6, "mean_absolute_difference_in_changes_between_members_as_percent_of_their_mean_size": 8.3}, "CCSD(T) against ωB97M-V": {"on_each_member's_sign": {"agree": 5, "disagree": 0}, "on_each_pair's_order": {"agree": 10, "disagree": 0}, "mean_difference": 0.094, "mean_absolute_difference_as_percent_of_the_mean_size": 5.3, "mean_absolute_difference_in_changes_between_members_as_percent_of_their_mean_size": 3.3}}}, {"quantity": "the threshold at 0 K of dissociative ionisation, in eV", "methods_and_checks": ["A threshold is the least energy that an electron has to bring for the parts at rest, with no barrier or resonance calculated, and a negative one means that the step gives out energy. Single points in PySCF, in a triple-zeta basis with diffuse functions (quadruple zeta for CCSD(T)), on ωB97X-D3(BJ) structures, with a shared spin–orbit shift and, unless the value is vertical, zero-point energy. A member may never have been made. Each ion has the lowest form that any start reached. Other isomers weren't searched for, and may lie lower. The check that follows covers only the members that are marked as within it. On 16 measured thresholds of dissociative ionisation (of halomethanes, three hydrides and three carbonyls), ωB97M-V is off by a mean of 0.25 eV (2.1%), which passes the limit of 3% that was set beforehand, as do its trends."], "members": [{"member": "e⁻ + SnH(OH)3 → Sn(OH)3⁺ + H + 2 e⁻ (X = H)", "ωB97M-V": 11.11, "PBE0-D3(BJ)": 10.96, "r²SCAN-D4": 11.01, "B2GP-PLYP-D3(BJ)": 11.01, "CCSD(T)": 11.12}, {"member": "e⁻ + SnMe(OH)3 → Sn(OH)3⁺ + CH3 + 2 e⁻ (X = Me)", "ωB97M-V": 11.01, "PBE0-D3(BJ)": 10.89, "r²SCAN-D4": 10.75, "B2GP-PLYP-D3(BJ)": 10.93, "CCSD(T)": 11.02}, {"member": "e⁻ + SnF(OH)3 → Sn(OH)3⁺ + F + 2 e⁻ (X = F)", "ωB97M-V": 12.86, "PBE0-D3(BJ)": 12.71, "r²SCAN-D4": 12.86, "B2GP-PLYP-D3(BJ)": 12.82, "CCSD(T)": 12.95}, {"member": "e⁻ + SnCl(OH)3 → Sn(OH)3⁺ + Cl + 2 e⁻ (X = Cl)", "ωB97M-V": 11.8, "PBE0-D3(BJ)": 11.74, "r²SCAN-D4": 11.79, "B2GP-PLYP-D3(BJ)": 11.73, "CCSD(T)": 11.81}, {"member": "e⁻ + Sn(OH)4 → Sn(OH)3⁺ + OH + 2 e⁻ (X = OH, hydroxo)", "ωB97M-V": 11.81, "PBE0-D3(BJ)": 11.66, "r²SCAN-D4": 11.71, "B2GP-PLYP-D3(BJ)": 11.78, "CCSD(T)": 11.91}], "agreement": {"margin": 0.05, "all methods": {"on_each_member's_sign": {"agree": 5, "disagree": 0}, "on_each_pair's_order": {"agree": 9, "disagree": 1}}, "PBE0-D3(BJ) against ωB97M-V": {"on_each_member's_sign": {"agree": 5, "disagree": 0}, "on_each_pair's_order": {"agree": 9, "disagree": 0, "too_close_to_tell": 1}, "mean_difference": -0.126, "mean_absolute_difference_as_percent_of_the_mean_size": 1.1, "mean_absolute_difference_in_changes_between_members_as_percent_of_their_mean_size": 4.8}, "r²SCAN-D4 against ωB97M-V": {"on_each_member's_sign": {"agree": 5, "disagree": 0}, "on_each_pair's_order": {"agree": 9, "disagree": 0, "too_close_to_tell": 1}, "mean_difference": -0.094, "mean_absolute_difference_as_percent_of_the_mean_size": 0.8, "mean_absolute_difference_in_changes_between_members_as_percent_of_their_mean_size": 13.9}, "B2GP-PLYP-D3(BJ) against ωB97M-V": {"on_each_member's_sign": {"agree": 5, "disagree": 0}, "on_each_pair's_order": {"agree": 9, "disagree": 0, "too_close_to_tell": 1}, "mean_difference": -0.064, "mean_absolute_difference_as_percent_of_the_mean_size": 0.5, "mean_absolute_difference_in_changes_between_members_as_percent_of_their_mean_size": 4.1}, "CCSD(T) against ωB97M-V": {"on_each_member's_sign": {"agree": 5, "disagree": 0}, "on_each_pair's_order": {"agree": 9, "disagree": 0, "too_close_to_tell": 1}, "mean_difference": 0.044, "mean_absolute_difference_as_percent_of_the_mean_size": 0.4, "mean_absolute_difference_in_changes_between_members_as_percent_of_their_mean_size": 5.9}}}, {"quantity": "the threshold at 0 K of dissociative attachment, with the electron on what remains, in eV", "methods_and_checks": ["A threshold is the least energy that an electron has to bring for the parts at rest, with no barrier or resonance calculated, and a negative one means that the step gives out energy. Single points in PySCF, in a triple-zeta basis with diffuse functions (quadruple zeta for CCSD(T)), on ωB97X-D3(BJ) structures, with a shared spin–orbit shift and, unless the value is vertical, zero-point energy. A member may never have been made. Each ion has the lowest form that any start reached. Other isomers weren't searched for, and may lie lower. Thresholds of attachment aren't checked against measurements."], "members": [{"member": "e⁻ + SnH(OH)3 → Sn(OH)3⁻ + H (X = H)", "ωB97M-V": 0.04, "PBE0-D3(BJ)": 0.03, "r²SCAN-D4": 0.01, "B2GP-PLYP-D3(BJ)": -0.06, "CCSD(T)": 0.05}, {"member": "e⁻ + SnMe(OH)3 → Sn(OH)3⁻ + CH3 (X = Me)", "ωB97M-V": -0.06, "PBE0-D3(BJ)": -0.04, "r²SCAN-D4": -0.24, "B2GP-PLYP-D3(BJ)": -0.14, "CCSD(T)": -0.06}, {"member": "e⁻ + SnF(OH)3 → Sn(OH)3⁻ + F (X = F)", "ωB97M-V": 1.79, "PBE0-D3(BJ)": 1.78, "r²SCAN-D4": 1.86, "B2GP-PLYP-D3(BJ)": 1.75, "CCSD(T)": 1.88}, {"member": "e⁻ + SnCl(OH)3 → Sn(OH)3⁻ + Cl (X = Cl)", "ωB97M-V": 0.73, "PBE0-D3(BJ)": 0.8, "r²SCAN-D4": 0.8, "B2GP-PLYP-D3(BJ)": 0.66, "CCSD(T)": 0.74}, {"member": "e⁻ + Sn(OH)4 → Sn(OH)3⁻ + OH (X = OH, hydroxo)", "ωB97M-V": 0.74, "PBE0-D3(BJ)": 0.73, "r²SCAN-D4": 0.72, "B2GP-PLYP-D3(BJ)": 0.72, "CCSD(T)": 0.84}], "agreement": {"margin": 0.05, "all methods": {"on_each_member's_sign": {"agree": 3, "disagree": 0, "too_close_to_tell": 2}, "on_each_pair's_order": {"agree": 9, "disagree": 1}}, "PBE0-D3(BJ) against ωB97M-V": {"on_each_member's_sign": {"agree": 3, "disagree": 0, "too_close_to_tell": 2}, "on_each_pair's_order": {"agree": 9, "disagree": 0, "too_close_to_tell": 1}, "mean_difference": 0.012, "mean_absolute_difference_as_percent_of_the_mean_size": 3.6, "mean_absolute_difference_in_changes_between_members_as_percent_of_their_mean_size": 4.3}, "r²SCAN-D4 against ωB97M-V": {"on_each_member's_sign": {"agree": 4, "disagree": 0, "too_close_to_tell": 1}, "on_each_pair's_order": {"agree": 9, "disagree": 0, "too_close_to_tell": 1}, "mean_difference": -0.018, "mean_absolute_difference_as_percent_of_the_mean_size": 11.0, "mean_absolute_difference_in_changes_between_members_as_percent_of_their_mean_size": 13.6}, "B2GP-PLYP-D3(BJ) against ωB97M-V": {"on_each_member's_sign": {"agree": 4, "disagree": 0, "too_close_to_tell": 1}, "on_each_pair's_order": {"agree": 9, "disagree": 0, "too_close_to_tell": 1}, "mean_difference": -0.062, "mean_absolute_difference_as_percent_of_the_mean_size": 9.2, "mean_absolute_difference_in_changes_between_members_as_percent_of_their_mean_size": 4.5}, "CCSD(T) against ωB97M-V": {"on_each_member's_sign": {"agree": 4, "disagree": 0, "too_close_to_tell": 1}, "on_each_pair's_order": {"agree": 9, "disagree": 0, "too_close_to_tell": 1}, "mean_difference": 0.042, "mean_absolute_difference_as_percent_of_the_mean_size": 6.2, "mean_absolute_difference_in_changes_between_members_as_percent_of_their_mean_size": 6.4}}}]}